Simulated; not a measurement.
{"formula": "SrV6O11", "space_group": "P2_1/m", "property": "Bader charges", "method": {"name": "r²SCAN+U (U = 1 eV on V), with Bader's analysis of the density", "program": "our DFT code", "known_error": "In our tests on over 100 crystals, our DFT code's and VASP's mean charges of an element differed by 0.01 e in the median, and by about 0.3 e at most, in perchlorates, where our DFT code's match a calculation with all the electrons."}, "notes": ["Sites are numbered by element in the order of the structure's list, and are given only where an element's atoms differ by 0.05 e or more.", "A Bader charge is not an oxidation state: in a salt it's usually smaller, and in an alloy it also counts how the atoms share the space.", "Our own script averages the atoms' charges, and gives any maximum of the density on a bond between two like atoms of a non-metal or metalloid to those atoms.", "The remaining notes are on the crystal's structure and ground state.", "The crystal's structure is within 0.1 Å of space group P6_3/mmc.", "In our tests on oxides, the gap in r²SCAN with a U missed measured ones by 0.5 eV on average, and was about as often too wide as too narrow.", "r²SCAN+U can choose the wrong magnetic order, or give one to a crystal that really has none.", "With a U, an order of the d orbitals can distort a crystal far more than it really does."], "caution": "The crystal's structure or ground state is in some doubt; see the notes after the results.", "values": {"mean_charges_e": {"Sr": 1.66, "V": 2.03, "O": -1.26}, "charges_of_unlike_sites_e": {"V1": 1.98, "V2": 2.14, "V3": 1.95, "V4": 2.12, "V5": 2.0, "O1": -1.25, "O2": -1.25, "O3": -1.2, "O4": -1.28, "O5": -1.27, "O6": -1.27, "O7": -1.25}, "mean_basin_volumes_Å3": {"Sr": 16.2, "V": 7.6, "O": 11.8}}, "structure": {"cell": {"a": 5.759, "b": 13.02, "c": 5.851, "beta": 119.4}, "sites": [["Sr", "2e", 0.1686, 0.25, 0.834], ["V", "2a", 0, 0, 0], ["V", "2b", 0.5, 0, 0], ["V", "2c", 0, 0, 0.5], ["V", "2e", 0.8312, 0.25, 0.1634], ["V", "4f", 0.4956, 0.6444, 0.4942], ["O", "2e", 0.1934, 0.25, 0.3507], ["O", "2e", 0.6495, 0.25, 0.3518], ["O", "2e", 0.6551, 0.25, 0.8197], ["O", "4f", 0.1505, 0.5827, 0.3234], ["O", "4f", 0.1751, 0.5914, 0.8374], ["O", "4f", 0.3285, 0.0814, 0.6762], ["O", "4f", 0.3314, 0.0804, 0.1473]], "relaxed_in": "r²SCAN+U (U = 1 eV on V)", "starting_structure": "a calculated one from the Materials Project"}, "ground_state": {"method": "r²SCAN+U", "program": "our DFT code", "energy_above_hull_meV_per_atom": 4, "magnetic_order": "ferrimagnetic"}, "notes_on_the_results": {"notes": ["The remaining notes are on the crystal's structure and ground state.", "The crystal's relaxation began in space group P6_3/mmc with 36 atoms in the primitive cell, and didn't keep that symmetry.", "Learned potentials relaxed some other structures of this formula and put them higher, and DFT didn't calculate them, so one may still be lower."]}, "run_times": {"this_property": ["Our DFT code, r²SCAN+U single point with Bader charges (36 atoms, 120 k-points, spin-polarised): 66 s on 16 vCPUs (AMD EPYC)."]}}